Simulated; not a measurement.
{"formula": "SrCoPdAl5", "space_group": "Imm2", "property": "relaxed structure and formation energy", "method": {"name": "r²SCAN", "program": "dft", "known_error": "On alloys and other crystals with few anions or none in our tests, it missed measured formation enthalpies by 0.05 eV per atom and volumes by 1.5% on average. Its competing phases and elements may have used any of our builds. Put on one zero, their energies agreed within 0.13 meV per atom in nine of ten, but about one magnetic run in fifty ended in another state."}, "notes": ["A learned potential took the relaxation's first steps, and DFT finished it. No distortion of lower symmetry was looked for, except any that an order of spins or orbitals brings, so the crystal may be unstable against one.", "The hull is built from a list of measured and predicted phases of these elements, in the same method. Most of those were relaxed by a learned potential and then loosely by DFT, which in a few left the potential's cell as it was.", "In our tests the cohesive energies of 22 transition metals missed by 0.4 eV per atom on average, and a compound carries its elements' errors in proportion.", "The states at the Fermi level are averaged over about 0.1 eV.", "A label such as Al1 counts that element's sites, in the structure's order.", "Our list of phases has no other structure of this formula, so none was compared.", "r²SCAN puts the magnetic metals Cr, Fe and Co too low in energy beside many of their compounds, so one that has been made can seem unstable, most of all where that element is among its competing phases. In our tests, the formation energies of CoSb, Co₂P, Zr₂Co, HfCo₂, FeGe, FeSi and Cr₃Si lay about 0.1 to 0.2 eV per atom above measured ones, but those of Pt's alloys with Cr or Fe (CrPt₃, FePt, FePt₃ and Fe₃Pt) lay about as far below."], "values": {"formation_energy_eV_per_atom": -0.489, "energy_above_hull_meV_per_atom": 58, "cohesive_energy_eV_per_atom": 4.06, "band_gap_eV": 0.0, "states_at_fermi_level_per_eV_per_atom": 0.47, "unenhanced_sommerfeld_coefficient_mJ_per_K2_per_mol_of_atoms": 1.1, "density_g_per_cm3": 4.43, "volume_Å3_per_atom": 18.18, "magnetic_order": "none", "dimensions_of_bonding": 3, "is_polar": true, "nearest_neighbours_Å": {"Co–Al": 2.24, "Pd–Al": 2.39, "Sr–Pd": 3.33}, "neighbours": {"Sr": "2 Pd at 3.33 Å, 2 Co at 3.34 Å, 14 Al at 3.37 to 3.67 Å and 2 Sr at 4.05 Å", "Co": "7 Al (1 at 2.24, 2 at 2.42 and 4 at 2.50 Å) and 2 Sr at 3.34 Å", "Pd": "7 Al (1 at 2.39, 2 at 2.52 and 4 at 2.59 Å) and 2 Sr at 3.33 Å", "Al1": "1 Co at 2.24 Å, 1 Pd at 2.39 Å (Co–Al–Pd 180°), 8 Al (4 at 2.88 and 4 at 2.99 Å) and 2 Sr at 3.61 Å", "Al2": "2 Co at 2.50 Å, 1 Pd at 2.52 Å, 6 Al (5 at 2.60 to 2.88 and 1 at 3.24 Å) and 3 Sr (2 at 3.49 and 1 at 3.57 Å)", "Al3": "1 Co at 2.42 Å, 2 Pd at 2.59 Å, 6 Al at 2.80 to 3.24 Å and 3 Sr (2 at 3.37 and 1 at 3.67 Å)"}, "lowest_mixture_of_other_formulas": [{"formula": "SrCo2Al9", "space_group": "P6/mmm", "share_of_atoms": 0.375, "formation_energy_eV_per_atom": -0.399, "structure_is_from": "the Materials Project"}, {"formula": "SrPdAl2", "space_group": "Cmcm", "share_of_atoms": 0.25, "formation_energy_eV_per_atom": -0.665, "structure_is_by_analogy": true}, {"formula": "SrPd2Al5", "space_group": "Immm", "share_of_atoms": 0.25, "formation_energy_eV_per_atom": -0.655, "structure_is_from": "OQMD"}, {"formula": "CoAl", "space_group": "Pm-3m", "share_of_atoms": 0.125, "formation_energy_eV_per_atom": -0.537, "structure_is_from": "the Materials Project"}], "energy_above_that_mixture_meV_per_atom": 58}, "structure": {"cell": {"a": 4.05, "b": 7.227, "c": 9.937}, "sites": [["Sr", "2a", 0, 0, 0], ["Co", "2b", 0, 0.5, 0.2328], ["Pd", "2b", 0, 0.5, 0.7664], ["Al", "2b", 0, 0.5, 0.0071], ["Al", "4d", 0, 0.1799, 0.6657], ["Al", "4d", 0, 0.199, 0.3398]], "relaxed_in": "r²SCAN", "before_relaxation": {"source": "a calculated one from the Open Quantum Materials Database", "space_group": "Imm2", "cell": {"a": 4.043, "b": 7.272, "c": 9.973}, "sites": [["Sr", "2a", 0, 0, 0], ["Co", "2b", 0, 0.5, 0.2348], ["Pd", "2b", 0, 0.5, 0.7656], ["Al", "2b", 0, 0.5, 0.0078], ["Al", "4d", 0, 0.1806, 0.6641], ["Al", "4d", 0, 0.1997, 0.3437]]}}, "notes_on_the_results": {"notes": ["The formation energy is relative to fcc Sr (ferromagnetic in r²SCAN, unlike the real metal; the moments lower that metal by about 8 meV per Sr atom), ferromagnetic fcc Co (lower in r²SCAN than its usual form), fcc Pd (ferromagnetic in r²SCAN, unlike the real metal; the moments lower that metal by about 10 meV per Pd atom) and fcc Al.", "No lower state came from starting with parallel or opposed spins."]}, "run_times": {"relaxation_and_ground_state": ["The learned potential PET-OMat, first guess at the structure, which DFT may not use (8 atoms): 11 s on 4 vCPUs (AMD EPYC).", "r²SCAN single point, 7 runs (8 atoms): from 9 s (288 k-points, light settings) to 27 s (288 k-points, spin-polarised, light settings) on 4 vCPUs (AMD EPYC), summing to 1.9 min.", "r²SCAN single point, 4 runs (16 atoms, spin-polarised, light settings): from 18 s (144 k-points) to 23 s (160 k-points) on 16 vCPUs (AMD EPYC), summing to 80 s.", "r²SCAN relaxation (8 atoms, 288 k-points, 5 steps): 9 s on 16 vCPUs (AMD EPYC).", "r²SCAN single point with band energies (8 atoms, 288 k-points, bands at 244 k-points): 13 s on 16 vCPUs (AMD EPYC).", "Together these used 35 vCPU-minutes."]}}